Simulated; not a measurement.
{"formula": "CoAs2", "space_group": "Pbca", "property": "spin–orbit splittings at the band edges", "method": {"name": "r²SCAN with spin–orbit coupling", "program": "dft", "known_error": "In our tests on 11 semiconductors with no atom heavier than tellurium, r²SCAN's split-off energies were typically 5% under the measured ones (in Carrier and Wei, arXiv:cond-mat/0403409), while its gaps are usually too narrow, and its spin splittings have had only one test against measurement (Sakano et al., arXiv:1205.3005)."}, "notes": ["The bands, and so the gap, were made self-consistent with spin–orbit coupling, with no atom moved.", "The crystal has an inversion, which with time reversal keeps every level twofold, so no band's spins are split.", "The remaining notes are on the crystal's structure and ground state.", "r²SCAN puts the magnetic metals Cr, Fe and Co too low in energy beside many of their compounds, so one that has been made can seem unstable, most of all where that element is among its competing phases."], "values": {"r²SCAN_gap_without_the_coupling_eV": 0.58, "r²SCAN_gap_with_the_coupling_eV": 0.57, "valence_top_at": "Γ", "conduction_bottom_at": "Γ", "valence_spin_splitting_meV": 0, "valence_spin_splitting_coefficient_α_eV_Å": 0, "conduction_spin_splitting_meV": 0, "conduction_spin_splitting_coefficient_α_eV_Å": 0}, "measured": ["Measured on CoAs2 (P21/c): band gap 0.35 eV (thermal gap, approximate)."], "structure": {"cell": {"a": 5.855, "b": 5.884, "c": 10.613}, "sites": [["Co", "8c", 0.0032, 0.1138, 0.1138], ["As", "8c", 0.1255, 0.0082, 0.6769], ["As", "8c", 0.1414, 0.2433, 0.9242]], "relaxed_in": "r²SCAN", "starting_structure": "a guess, made by putting other elements into another crystal's structure, and relaxing or resizing it with learned potentials"}, "ground_state": {"method": "r²SCAN", "program": "dft", "energy_above_hull_meV_per_atom": 35, "magnetic_order": "none"}, "notes_on_the_results": {"notes": ["Without the coupling, neither edge is a threefold level that lies clear of the other bands, so no split-off energy is given.", "The remaining notes are on the crystal's structure and ground state.", "The crystal lies 35 meV per atom above another structure of this formula, a measured one (COD 9009908) in space group P2_1/c.", "At its size, the gap in r²SCAN is typically 20 to 40% too narrow, by our tests, and can be under half the real one."]}, "run_times": {"this_property": ["r²SCAN+SOC single point with band energies (24 atoms, 48 k-points, with a search for the band edges over many further k-points): 32 s on 16 vCPUs (AMD EPYC)."]}}